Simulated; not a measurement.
{"fragment": "RhCl(PF3)2", "formula": "RhP2ClF6", "covered_by": "NH*, 6 in the cell, or 3.8 a nm²", "face": "Rh(111)", "about": "Part of a network of reactions for the thermal atomic layer deposition of Rh on itself. The slab was cut from the crystal at rev-vdW-DF2's lattice (a = 3.811 Å), and is 6.6 Å thick, with its lowest 50% of atoms held. In rev-vdW-DF2's tests of this slab with Cl, CO and an adatom, a finer k-mesh than the energies' moved an energy of adsorption by up to 0.01 eV (0.6%), a wider cell (where the site was the same) by 0.04 eV (2.1%), and more held layers by 0.06 eV (3.0%), where the percentages are of those energies' mean size. The clean slab has no moment in rev-vdW-DF2, but r²SCAN+rVV10 has a magnetic state that is 3 meV an atom lower, which isn't used.", "method": "Plane-wave PAW DFT in our DFT code. rev-vdW-DF2 made the structures and vibrations, from starts that learned potentials proposed, and r²SCAN+rVV10, optB88-vdW and RPBE are single points on those structures. optB88-vdW is close kin to rev-vdW-DF2, so their agreement shows little. RPBE has no dispersion, so it binds large fragments too weakly, to the slab and to each other. A star marks what is adsorbed. Energies are electronic, with no zero-point energy unless they say so. PET-MAD ran with D3 dispersion. The slab is Rh100, with its lowest 50 atoms held, in a cell of 1.57 nm² by 25 Å, with a dipole correction. Its k-mesh is 2×2 shifted for structures and 3×3 for energies, which are extrapolated from a Gaussian smearing of 0.2 eV. Each energy had a search for lower electronic states. rev-vdW-DF2's also tested for a magnet, and the other methods have spin only where it found one. In a bond or a structure the slab's atoms are marked (s) and the layer's (l), and z is from the slab's highest atom under the layer alone. Atoms count as bonded within 1.22 times the sum of their covalent radii plus 0.1 Å, and hollows of different stacking aren't told apart. Wavenumbers are with the slab held still, so by the reduced mass the stretch of a bond to one of its atoms is too low, by up to about half where that atom is much the lighter. The layer is held still too, so the stretch of a heavy atom's bond to one of its light atoms can be several times too low. The layer's copies are spectators, and whatever the equation names is added to them. Every structure has that same count, which stay whole on the slab but are arranged anew, and its energy is taken against the layer alone, as its own search arranged it, which needn't be the lowest way. What is added can squeeze the spectators into the rest of a small cell, which can cost more than on a wide face at this coverage. Only a metal atom that is added, bare or in a complex, may bond to spectators, and not if one of its ligands is their like. Any other bond to one counts as another species, and so as another step. Whether such a layer would form, or last at a process's temperature, isn't tested here.", "the_layer_alone_in_rev-vdW-DF2": {"copies_by_their_bonds": {"N to 3 Rh": 6}}, "known_errors": ["Against 9 binding energies of H, O and small molecules on Ru, Rh and Ir, derived from measurements, the mean absolute error was 0.33 eV (29% of the mean size) in rev-vdW-DF2, 0.49 (43%) in r²SCAN+rVV10, 0.33 (29%) in optB88-vdW and 0.29 (25%) in RPBE. In rev-vdW-DF2, all of them were too strong. RPBE's error is mostly that of NH₃ and two alkanes, which it binds too weakly or not at all. In rev-vdW-DF2, 7 differences between them of over 0.2 eV (0.61 on average) were 25% off, and 100% had the right sign. So rev-vdW-DF2 missed our pass mark (0.2 eV and 25%, with differences under 50% off and 85% right in sign). Trends between faces are barely tested. No measured case had a halogen, a precursor or a large ligand, or was on Mo or a compound.", "In all 26 whole reactions that were checked against tabulated enthalpies (of metal halides, carbonyls and RuO₄), all four methods put the way from the gaseous precursor to the film too far uphill, by a mean 1.6 to 1.9 eV a molecule (47% to 57% of the mean size). Their spread doesn't show this error, and how it's shared among the steps is unknown.", "That check is of clean faces. Among spectators only two values were checked, water's binding among O on Ru and CO's barrier to burning among O on Rh (with 0.44 of a layer, against the measured 0.5), and the mean absolute error was 0.18 eV (20% of the mean size) in rev-vdW-DF2, 0.33 (37%) in r²SCAN+rVV10, 0.18 (21%) in optB88-vdW and 0.27 (30%) in RPBE. These are too few for a pass.", "A lower arrangement may exist. A fragment that is no step's reactant has seldom had such a start.", "Of 161 random states and tops on covered faces, a search twice as long from another seed found one lower by over 0.1 eV for 29 (18%), by 1.12 eV at most, and only a higher one for 25. It found one for 1 of the 2 that had none.", "In 14 random cases with no spin in the narrower cells, VASP's r²SCAN+rVV10 gave the saddles' heights over their two ends within 0.008 eV of this program's on average (1.0% of their mean size), and 0.04 eV at worst."], "search": "The learned potential PET-MAD relaxed 56 starts, and then 48 changes to the lowest. The starts brought the free molecule down onto the layer or into a hole in it, or took its poses from the clean face, so a lower form may lie behind a barrier. Some were set aside, as it broke up (7 starts). Another learned potential relaxed the lowest again. DFT relaxed 4 of the proposed structures.", "reaction": "RhCl(PF3)2(g) → RhCl(PF3)2*", "its_energy_eV": {"covered": {"rev-vdW-DF2": -3.31, "r²SCAN+rVV10": -3.66, "optB88-vdW": -3.43, "RPBE": -1.51, "range": "2.15 eV, 72% of their mean size (0.35 eV without RPBE)", "signs": "agree"}, "clean": {"rev-vdW-DF2": -3.33, "r²SCAN+rVV10": -3.86, "optB88-vdW": -3.39, "RPBE": -1.48}}, "rise_from_the_clean_face_eV": {"rev-vdW-DF2": 0.02, "r²SCAN+rVV10": 0.21, "optB88-vdW": -0.04, "RPBE": -0.02, "range": "0.25 eV, of values near zero (0.25 eV without RPBE)", "signs": "differ"}, "entrance": "PET-MAD pressed the molecule through the layer onto the slab and lifted it off in several ways, and DFT relaxed only the highest point of the lowest one or two, with the height of its centre held and springs that keep its bonds from stretching far, which can raise it. A point whose layer then moved by over 0.8 Å is passed over, so the easiest way in may be lower. It lay 3.7 Å from the slab, and at -0.21 eV against the free molecule in rev-vdW-DF2. So no clear barrier over the gas was seen, but the potential may hide one further in.", "in_rev-vdW-DF2": {"bonded": "Rh to 3 Rh; Cl to 1 Rh", "bonded_on_the_clean_face": "Rh to 3 Rh; Cl to 1 Rh; P to 1 Rh", "bonds_to_the_slab_Å": {"Rh1–Rh(s)": [2.59, 2.62, 2.7], "Cl2–Rh(s)": [2.38]}, "own_bonds_Å": {"Rh1–Cl2": 2.53, "Rh1–P4": 2.18, "F3–P4": 1.59, "P4–F5": 1.59, "P4–F6": 1.59, "Rh1–P8": 2.18, "F7–P8": 1.59, "P8–F9": 1.6, "P8–F10": 1.59}, "bader_charge_e": -0.49, "bader_charges_e": {"Rh1": 0.0, "Cl2": -0.43, "F3": -0.8, "P4": 2.38, "F5": -0.79, "F6": -0.81, "F7": -0.79, "P8": 2.37, "F9": -0.81, "F10": -0.81}, "work_function_eV": {"the_layer_alone": 4.21, "with_it": 4.88}, "wavenumbers_cm-1": "26 32 35 45 51 69 74 79 90 128 173 177 183 194 211 228 261 281 336 344 351 361 480 493 762 774 776 783 790 826", "to_the_nearest_spectators_Å": ["F10–H(l) 2.51", "F9–H(l) 2.72", "F3–H(l) 2.80"], "structure_Å": "Rh1 0.00 0.00 2.03; Cl2 -2.09 1.38 2.33; F3 -1.93 -2.26 3.43; P4 -0.43 -1.77 3.23; F5 -0.03 -1.77 4.76; F6 0.19 -3.20 2.89; F7 1.12 0.98 4.92; P8 1.41 1.00 3.36; F9 1.70 2.57 3.26; F10 2.93 0.53 3.45; Rh(s) -1.17 -0.87 -0.11; Rh(s) 1.51 -0.82 -0.05; Rh(s) 0.22 1.47 -0.12; Rh(s) -2.46 1.54 -0.02; H(l) 4.23 2.25 2.19; H(l) 0.21 4.57 2.19; H(l) -2.45 -4.70 2.18"}, "doubts": ["Some of these results are doubtful; see the notes after them."], "notes_on_the_results": {"doubts": ["On PET-MAD 7 of 56 starts of RhCl(PF3)2* broke up, so it may split where it reaches the slab, as most of those starts put it in a ready hole in the layer. Its state is only the lowest that stayed whole.", "On PET-MAD 12 of 64 starts of RhCl(PF3)2* on the clean face broke up, so it may split as it lands. Its state is only the lowest that stayed whole."]}, "run_times": ["a search for a fragment's layers with the learned potential PET-MAD (162 atoms): 2,649 s on 16 vCPUs (AMD EPYC).", "anneals by molecular dynamics, and relaxations with a learned potential, and not DFT (112 atoms): 134 s on one shared H100.", "relaxations with a learned potential, and not DFT, 2 runs (112 to 122 atoms): 1 s each on one shared H100.", "rev-vdW-DF2 relaxation of a slab in our DFT code, 8 runs (112 to 122 atoms): 78 to 525 s each on 16 vCPUs (AMD EPYC, Intel Xeon).", "rev-vdW-DF2 single point on a slab in our DFT code, with a search for lower electronic states, 6 runs (112 to 122 atoms): 47 to 1,188 s each on 16 vCPUs (AMD EPYC).", "a search for a fragment's poses with the learned potential PET-MAD (110 atoms): 782 s on 16 vCPUs (AMD EPYC).", "a search for a fragment's poses among spectators with the learned potential PET-MAD (122 atoms): 2,459 s on 16 vCPUs (Intel Xeon).", "r²SCAN+rVV10 single point on a slab in our DFT code, with a search for lower electronic states, 4 runs (112 to 122 atoms): 282 to 2,072 s each on 16 vCPUs (AMD EPYC, Intel Xeon).", "optB88-vdW single point on a slab in our DFT code, with a search for lower electronic states, 4 runs (112 to 122 atoms): 104 to 305 s each on 16 vCPUs (AMD EPYC, Intel Xeon).", "RPBE single point on a slab in our DFT code, with a search for lower electronic states, 4 runs (112 to 122 atoms): 79 to 246 s each on 16 vCPUs (AMD EPYC, Intel Xeon).", "rev-vdW-DF2 force constants of an adsorbate by finite differences in our DFT code, 2 runs (122 atoms): 1,970 to 3,544 s each on 16 vCPUs (Intel Xeon).", "rev-vdW-DF2 relaxation with a molecule's height held in our DFT code, with the learned potential PET-MAD choosing the steps, 2 runs (122 atoms): 455 to 574 s each on 16 vCPUs (AMD EPYC).", "a run of our DFT code that needed more memory (122 atoms): 801 s on 16 vCPUs (Intel Xeon).", "rev-vdW-DF2 single point on a slab in our DFT code, with a search for lower electronic states (122 atoms): 877 s on 32 vCPUs (AMD EPYC)."]}